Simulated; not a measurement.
{"property": "capture of carriers at a defect's level", "host": "β-Ga₂O₃", "formula": "Ga2O3", "space_group": "C2/m", "defect": "an interstitial C", "symbol": "C_i", "level": "(+3/+2)", "method": "Every value is calculated by DFT, and not measured, in our plane-wave PAW DFT code. Each is under its method's name: the screened hybrid HSE06; DD-r²SCAN, which is r²SCAN with a share of 1/ε∞ = 0.265 of unscreened exact exchange; the middle-range hybrid HISS; or plain r²SCAN, whose gap is too narrow. The cell has 170 sites, on r²SCAN's lattice, with one mean-value k-point and smooth cutoffs centred on 510 eV (HSE06 and HISS) and 540 eV (DD-r²SCAN and r²SCAN). Each charge's start came from a search of many sites, shapes and spins in r²SCAN and HSE06. HSE06 relaxed those starts. To find two states that a downhill path joins, one charge's structure is then given the other charge and relaxed. Each method relaxed both states at those spins, and followed each along the line through the minima, with closed shells kept unpolarised. Lower electronic states were searched for at both minima's structures, and not at the other points. The points take a looser SCF tolerance than the default, which moved a test's energy by under 0.2 meV. Where the carrier leaves its orbital on the defect, the difference of the two curves is extended as a straight line. Levels have Kumagai and Oba's correction (Phys. Rev. B 89, 195205), and count from that method's own band edges. The ions beyond the cell are added, as a second vibration that a point charge displaces, to the relaxation energies, Huang–Rhys factors, light, barriers and cross-sections. Cross-sections follow Alkauskas, Yan and Van de Walle (Phys. Rev. B 90, 075202), on each method's anharmonic curves. All take HSE06's electron–phonon coupling with the bands within 26 meV of the edge, uncorrected for the cell's charge, and a point charge's Sommerfeld factor at HSE06's harmonic mean mass. That analysis is by our own code. There is no spin–orbit coupling, dispersion term, vibrational entropy or narrowing of the gap by vibrations.", "lab_check": {"result": "This kind missed most of the marks that were set before it was compared with measurements. Only its levels passed. The figures are HSE06's, mostly for Si, Ge and GaN, and no gate oxide or silicon nitride was checked.", "levels": "Passed in HSE06 and DD-r²SCAN, and missed in the other two. 55 of 57 were found, and missed by 0.13 eV on average (10% of the gap), and by up to 0.67. DD-r²SCAN's missed by 0.13, HISS's by 0.18 and r²SCAN's by 0.28. Differences within a host missed by 0.14 eV, which is 90% of their mean size, though those over 0.2 eV had the right sign in 93% of pairs. The only three in oxides (Ga₂O₃ and ZnO) were all about 0.4 eV too shallow (34 to 71% of their depth). HSE06's gaps of GaN and AlN are 8% too narrow, and the other hybrids' 5 to 16% too wide. Oxides' gaps may be further off.", "relaxation_energies": "Missed. 20 were too large by 0.17 eV on average (53% of the measured mean), as an offset and not a factor, and the other hybrids' were larger still. In GaN about 0.07 eV of that comes from how the measured ones are defined. Changes within a host were good to 28%, and those over 0.1 eV had the right sign in 96% of pairs. Ten phonon energies were 37% too low, largely as they leave out the ions beyond the cell.", "light": "Missed. All 16 energies were too low, by 0.45 eV on average (17%; DD-r²SCAN's missed by 12% and HISS's by 11%) and by up to 1.3 in ZnO, though changes over 0.2 eV within a host all had the right sign. Ten widths in GaN were within 11% on average, but their order was unreliable.", "cross_sections": "Missed badly. 30 of 44 got a value. The 16 that release under three times their relaxation energy were off by a median factor of 10, and by up to 10⁵. The other 14 were off by a median factor of about 6,000, and by up to 10¹⁰ or more, nearly all too low, as were all 7 at attractive centres.", "barriers": "Missed. The cross-sections' own had a value for only 11, which missed by 0.02 eV on average, or as much as their size. Of the 16 classical barriers on the curves, 8 were under 0.1 eV, and the rest were 0.12 to 2.3 eV. So a high barrier or a small cross-section here doesn't show that the real capture is slow."}, "known_error": "A random sample, of 69 levels of 25 defects, was repeated in HSE06 in a cell about twice as large, at one k-point. In gaps over 2 eV the levels moved by 0.3% of the gap on average, the relaxation energies by 1.5% of their mean and the barriers by 5% of theirs. In narrower gaps those were 1.3%, 7% and 27%, the last mostly in a few cases. Cross-sections typically moved under twofold, but at worst by over 10⁵ (in Ge). By the later, fuller set of those repeats, about one in nine distances between the minima, and one in seven Huang–Rhys factors, moved by 10% or more. Searching 26 crossings in all coordinates changed their barriers by about 20% of their mean, and lowered 5 by over 0.1 eV. In a small cell, VASP's HSE06 repeated 172 sums of the two relaxation energies to 0.3% of their mean in the wider gaps, and to 0.5% in the narrower. In one more it ended in another electronic state, and was 55% higher. A barrier that rests on an extended curve is rough. Searching 47 defects again, with three times the random moves, found a state that was over 0.1 eV lower at 5 of their 154 stable charges (3%), all in oxides.", "definitions": "Q is the mass-weighted distance along the straight line from the higher charge's minimum (x = 0) to the lower's (x = 1). A charge's relaxation energy is its energy at the other's structure above its own minimum. Its phonon energy is from the cell's curvature along Q about that minimum, and its Huang–Rhys factor counts the phonons in its relaxation. A barrier on the curves is the least classical energy at which the two states meet, with the carrier at its band's edge. Tunnelling or a crossing off the line can make a real activation energy far lower, and a repulsive centre's field adds to it. Marcus's is (released − λ)²/4λ, for the mean relaxation energy λ, where the two are within twofold. A capture is inverted if it releases more than the final charge's relaxation energy. Light's energies are vertical ones, between the level and that band's edge. They're given where they lie in the gap and both charges keep the carrier on the defect, and don't show that it glows. A width is at half height, for a Gaussian. It takes one vibration along the line for all those in the cell, and so is narrower than they would give wherever soft and stiff ones both take part. A cross-section is for direct capture by many phonons alone, into one final structure, and is the coefficient over √(3kT/m), with the density-of-states mass. It leaves out capture through excited or hydrogen-like states, other vibrations, Auger capture and light, so a real one can be far larger. The carrier is taken to be in its band, though many oxides trap holes by themselves. A host's atom between the sites, with an empty site beside it, has sometimes just swung aside by about 1 Å, with its bonds whole. A small v is a vacancy.", "notes_with_values_in_HSE06_unless_they_name_another_method": ["In this host HSE06 traps a hole with no defect, about 0.24 eV from its band's edge. So a defect binds one only by as much as its level is deeper than that.", "Some of these results are doubtful; see the notes after them."], "band_gap_eV": {"HSE06": 4.21, "DD-r²SCAN": 5.54, "HISS": 5.39, "r²SCAN": 3.02}, "level_above_valence_band_eV": {"HSE06": 2.23, "DD-r²SCAN": 3.03, "HISS": 2.89, "r²SCAN": 1.4}, "distance_between_the_minima_u½Å": {"HSE06": 5.39, "DD-r²SCAN": 5.56, "HISS": 5.7, "r²SCAN": 5.23}, "longest_move_of_an_atom_Å": {"HSE06": 0.63, "DD-r²SCAN": 0.65, "HISS": 0.66, "r²SCAN": 0.61}, "part_of_each_relaxation_energy_from_ions_beyond_the_cell_eV": 0.3, "states": [{"charge": 3, "net_spin_μB": 1, "structure_in_HSE06": "One C lies between the sites, with 3 O at 1.35 to 1.37 Å. Of the host's other atoms, these have drawn apart: Ga–O from 1.94 to 2.73 Å and Ga–O from 1.94 to 2.72 Å.", "relaxation_energy_eV": {"HSE06": 2.12, "DD-r²SCAN": 2.33, "HISS": 2.4, "r²SCAN": 1.89}, "phonon_energy_meV": {"HSE06": 31, "DD-r²SCAN": 32, "HISS": 32, "r²SCAN": 31}, "Huang_Rhys_factor": {"HSE06": 62.0, "DD-r²SCAN": 68.0, "HISS": 70.0, "r²SCAN": 55.0}}, {"charge": 2, "net_spin_μB": 0, "structure_in_HSE06": "One C lies between the sites, with 3 O at 1.39 to 1.44 Å and 1 Ga at 1.98 Å. Of the host's other atoms, these have drawn apart: Ga–O from 1.83 to 2.58 Å, Ga–O from 1.94 to 2.65 Å and Ga–O from 1.94 to 3.02 Å.", "relaxation_is_a_rough_one_from_an_extended_curve_in": "r²SCAN", "relaxation_energy_eV": {"HSE06": 1.99, "DD-r²SCAN": 2.27, "HISS": 2.47, "r²SCAN": 1.76}, "phonon_energy_meV": {"HSE06": 38, "DD-r²SCAN": 39, "HISS": 39, "r²SCAN": 38}, "Huang_Rhys_factor": {"HSE06": 48.0, "DD-r²SCAN": 55.0, "HISS": 59.0, "r²SCAN": 43.0}}], "electron_capture": {"reaction": "C_i(+3) + e⁻ → C_i(+2)", "centre": "attractive", "energy_released_eV": {"HSE06": 1.98, "DD-r²SCAN": 2.52, "HISS": 2.5, "r²SCAN": 1.62}, "barrier_rests_on_an_extended_curve_in": "r²SCAN", "barrier_on_the_curves_eV": {"HSE06": 0.0, "DD-r²SCAN": 0.03, "HISS": 0.0, "r²SCAN": 0.01}, "Marcus's_barrier_eV": {"HSE06": 0.0, "DD-r²SCAN": 0.01, "HISS": 0.0, "r²SCAN": 0.01}, "emitted_light_eV": {"DD-r²SCAN": 0.24}, "absorbed_light_that_frees_the_carrier_eV": {"HSE06": 4.1, "DD-r²SCAN": 4.84, "HISS": 4.9}, "doubts_on_the_cross_section": "A value over 1.6e-13 cm² passes what s-wave scattering allows at 300 K, so it only shows that the capture is very fast.", "direct_multiphonon_cross_section_at_300_K_cm²": {"HSE06": 1.1e-11, "DD-r²SCAN": 4.4e-12, "HISS": 1.1e-11, "r²SCAN": 7.7e-12}, "its_range_among_the_hybrids_in_decades": 0.4, "in_HSE06": {"coupling_eV_per_u½Å": 0.099, "coupling_taken_at": "C_i(+2)", "Sommerfeld_factor_at_300_K": 23.0, "coefficient_at_300_K_cm³_per_s": 0.00024, "cross_section_cm²": {"150 K": 2.3e-11, "450 K": 6.3e-12}, "its_activation_energy_near_300_K_eV": -0.03}}, "hole_capture": {"reaction": "C_i(+2) + h⁺ → C_i(+3)", "centre": "repulsive", "energy_released_eV": {"HSE06": 2.23, "DD-r²SCAN": 3.03, "HISS": 2.89, "r²SCAN": 1.4}, "barrier_on_the_curves_eV": {"HSE06": 0.0, "DD-r²SCAN": 0.12, "HISS": 0.06, "r²SCAN": 0.07}, "Marcus's_barrier_eV": {"HSE06": 0.0, "DD-r²SCAN": 0.06, "HISS": 0.02, "r²SCAN": 0.02}, "emitted_light_eV": {"HSE06": 0.11, "DD-r²SCAN": 0.7, "HISS": 0.49}, "absorbed_light_that_frees_the_carrier_eV": {"DD-r²SCAN": 5.3, "HISS": 5.36}, "doubts_on_the_cross_section": "The coupling along the line is very weak, as it is where symmetry forbids it, so other vibrations, or a band just past the edge, may carry the capture. A point charge overstates the repulsion of so heavy or weakly screened a carrier.", "direct_multiphonon_cross_section_at_300_K_cm²": {"HSE06": 3e-24, "DD-r²SCAN": "under 1e-24", "HISS": "under 1e-24", "r²SCAN": "under 1e-24"}, "in_HSE06": {"coupling_eV_per_u½Å": 0.0031, "coupling_taken_at": "C_i(+3)", "Sommerfeld_factor_at_300_K": 2.8e-09, "coefficient_at_300_K_cm³_per_s": 1.8e-17, "cross_section_cm²": {"150 K": "under 1e-24", "450 K": 4.2e-23}, "its_activation_energy_near_300_K_eV": 0.19}}, "agreement_between_methods": {"the_level_lies": {"in the gap's upper half": "HSE06, DD-r²SCAN and HISS", "in the gap's lower half": "r²SCAN"}, "the_lower_barrier_on_the_curves_is": {"neither, within 0.05 eV or both too high": "HSE06", "the electron's": "DD-r²SCAN, HISS and r²SCAN"}, "the_electron's_capture_is": {"not inverted": "HSE06 and r²SCAN", "inverted": "DD-r²SCAN and HISS"}, "the_hole's_capture_is": {"inverted": "HSE06, DD-r²SCAN and HISS", "not inverted": "r²SCAN"}, "range_of_λ_among_the_hybrids_as_percent_of_its_mean": 17}, "atoms_in_HSE06": {"orbital_that_takes_the_carrier": "By Löwdin's projections at x = 0.5 and one k-point, which can make like atoms differ, it has 36% on C1 (mostly p), 16% on O2 (mostly p), 8% on Ga1 (mostly p) and 6% on O3 (mostly p), and 2% on the half of the atoms that is furthest from the defect.", "bonds_and_near_distances_that_change_most_Å_from_+3_to_+2": ["Ga6–O2 2.735 → 2.101", "Ga1–O2 1.966 → 2.578", "Ga1–C1 2.396 → 1.976", "Ga5–O1 2.344 → 2.651", "Ga4–O1 2.334 → 2.102", "O2–Ga3 2.154 → 1.940"], "columns": "atom | place at x = 0, in Å from the defect's middle | move to x = 1, in Å | moments at x = 0 and 1, in μB | Bader charges likewise", "nearest_atoms": ["C1 | 0.00 0.00 0.00 | 0.21 -0.51 -0.04 | 0.46 0.00 | 1.64 1.14", "O1 | -1.33 0.00 0.18 | 0.15 -0.35 0.00 | 0.09 0.00 | -1.28 -1.25", "O2 | 0.57 -1.13 -0.51 | -0.08 -0.22 -0.59 | 0.11 0.00 | -1.26 -1.29", "O3 | 0.57 1.13 -0.51 | 0.09 -0.34 0.05 | 0.11 0.00 | -1.26 -1.24", "Ga1 | 1.40 -1.51 1.23 | -0.07 0.12 0.11 | 0.04 0.00 | 1.98 1.84", "Ga2 | 1.40 1.51 1.23 | -0.02 -0.04 -0.07 | 0.04 0.00 | 1.98 1.98", "Ga3 | 1.31 -0.01 -2.20 | -0.02 -0.01 -0.07 | 0.02 0.00 | 2.04 2.05", "O4 | 2.40 0.00 1.37 | 0.06 0.04 0.15 | 0.01 0.00 | -1.32 -1.33", "O5 | -0.05 -1.51 2.36 | -0.03 -0.05 0.17 | 0.02 0.00 | -1.34 -1.34", "Ga4 | -1.95 -1.62 1.74 | 0.05 0.00 -0.05 | 0.00 0.00 | 2.05 2.05", "Ga5 | -1.95 1.63 1.74 | 0.02 0.00 0.04 | 0.00 0.00 | 2.05 2.03", "Ga6 | 1.24 -3.22 -2.14 | -0.07 0.12 0.10 | 0.00 0.00 | 2.03 2.06"]}, "curves_in_HSE06": {"columns": "x | Q in u½Å | the cell's energy in eV above its own minimum, of C_i(+3) | of C_i(+2). Brackets mark a point that the curve leaves out, as one charge's electrons are changing their state there or before it, and a dash one that wasn't obtained.", "points": ["-0.70 | -3.75 | 2.614 | (4.683)", "-0.53 | -2.87 | 1.421 | (3.467)", "-0.37 | -2.00 | 0.628 | (2.624)", "-0.23 | -1.25 | 0.222 | (2.146)", "0.00 | 0.00 | 0.000 | 1.697", "0.17 | 0.90 | 0.079 | 1.481", "0.33 | 1.79 | 0.266 | 1.213", "0.50 | 2.69 | 0.517 | 0.848", "0.67 | 3.59 | 0.835 | 0.448", "0.83 | 4.49 | 1.257 | 0.128", "1.00 | 5.39 | 1.826 | 0.000", "1.18 | 6.35 | 2.628 | 0.180", "1.32 | 7.12 | (3.392) | 0.618", "1.48 | 7.95 | – | 1.414", "1.63 | 8.80 | – | 2.611"]}, "repeats": {"HSE06_in_80_sites_at_one_k_point": {"level_above_valence_band_eV": 2.3, "distance_u½Å": 5.21, "relaxation_energies_eV": [2.17, 2.0], "barriers_eV": {"electron": 0.0, "hole": 0.0}, "sum_of_that_cell's_own_two_relaxation_energies_at_those_structures_eV": {"HSE06 in our DFT code": 3.414, "HSE06 in VASP 6.6.1, at 600 eV": 3.393, "the RPA on HSE06's orbitals, in our DFT code, for which one k-point is rough, above all in a narrow gap": 3.623}}, "HSE06_in_340_sites_at_one_k_point": {"level_above_valence_band_eV": 2.23, "distance_u½Å": 5.54, "relaxation_energies_eV": [2.12, 2.02], "barriers_eV": {"electron": 0.0, "hole": 0.0}, "cross_sections_at_300_K_cm²": {"electron": 1.3e-11}}, "electron's_barrier_in_HSE06_by_a_search_in_all_coordinates_eV": "0.00", "hole's_barrier_in_HSE06_by_a_search_in_all_coordinates_eV": "0.00, by extrapolation"}, "host_crystal": {"primitive_cell_Å": ["0.0000 3.0398 0.0000", "-1.3888 0.0000 5.6410", "6.1283 -1.5199 0.0022"], "supercell_matrix": [[-2, -2, -1], [-4, 1, 0], [1, -1, -2]], "nearest_image_Å": 12.6, "means_over_directions_in_r²SCAN": {"optical_permittivity": 3.78, "static_permittivity": 11.0, "mean_longitudinal_optical_phonon_meV": 80}, "masses_of_one_band_and_valley_in_HSE06": {"electron": {"density_of_states": 0.27, "harmonic_mean": 0.27}, "hole": {"density_of_states": 3.7, "harmonic_mean": 3.6}}}, "notes_on_the_results": {"notes_with_values_in_HSE06_unless_they_name_another_method": ["C_i(+3) is never the lowest charge (a negative U), by at least 0.42 eV: +4 and +2 are equal at 2.29 eV from the valence band's edge.", "This C_i(+2) lies 0.36 eV above the lowest that was found at that charge, and so is metastable. The level between the two charges' lowest states is at 1.87 eV from the valence band's edge.", "At the other charge's structure C_i(+2) has a lower electronic state than the one whose values are given: by 0.09 eV in HSE06 (net spin 0 μB), 0.11 eV in DD-r²SCAN (net spin 0 μB) and 0.07 eV in HISS (net spin 0 μB).", "In HSE06, DD-r²SCAN, HISS and r²SCAN an atom moves by over 0.6 Å, so one straight vibration describes the change only roughly."]}, "run_times": ["HSE06 relaxation and search for lower electronic states in our DFT code, 4 runs (171 atoms): 29 to 33 s each on one H200.", "HSE06 in our DFT code: both charges' relaxations, the points of both curves, and the searches for lower electronic states, 3 runs (81 to 341 atoms): 96 to 643 s each on one H200.", "HSE06 relaxation of the perfect supercell, and band edges in the primitive cell, in our DFT code, 3 runs (80 to 340 atoms): 13 to 27 s each on one H200.", "HSE06 electron–phonon couplings with the band edges in our DFT code, 2 runs (171 to 341 atoms): 148 to 804 s each on one H200.", "DD-r²SCAN in our DFT code: both charges' relaxations, the points of both curves, and the searches for lower electronic states (171 atoms): 275 s on one H200.", "DD-r²SCAN relaxation of the perfect supercell, and band edges in the primitive cell, in our DFT code (170 atoms): 17 s on one H200.", "HISS in our DFT code: both charges' relaxations, the points of both curves, and the searches for lower electronic states (171 atoms): 315 s on one H200.", "HISS relaxation of the perfect supercell, and band edges in the primitive cell, in our DFT code (170 atoms): 51 s on one H200.", "r²SCAN in our DFT code: both charges' relaxations, the points of both curves, and the searches for lower electronic states (171 atoms): 866 s on 32 vCPUs (AMD EPYC).", "r²SCAN relaxation of the perfect supercell, and band edges in the primitive cell, in our DFT code (170 atoms): 20 s on 32 vCPUs (AMD EPYC).", "HSE06 search for the two states' crossing in all coordinates, in our DFT code, 2 runs (171 atoms): 407 to 557 s each on one H200.", "two points in the RPA on HSE06's orbitals in our DFT code, in the small cell, 2 runs (81 atoms): 127 to 185 s each on one H200."]}